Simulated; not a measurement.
{"formula": "CuInS2", "space_group": "I-42d", "property": "point defect", "of": {"defect": "F on S's site"}, "method": {"name": "HSE06 supercell at one k-point, with the atoms held where r²SCAN left them after a search in PBEsol, and corrected for its size", "program": "VASP 6.6.1, with our DFT code for the band gap and the permittivities, and pydefect 0.10.1 for the correction", "known_error": "Twenty donors' levels were 0.13 eV from measured ones on average, but the eight deeper than 0.1 eV were 0.3 off and the worst 1.2."}, "notes": ["Charges from +1 to −3 were calculated, in a supercell of 48 atoms whose images lie 10.4 Å apart. There, at one mean-value k-point, away from Γ, VASP relaxed 16 defect structures with PBEsol, and then, with r²SCAN, the best at each charge that the defect held. A relaxation stops, often at its first step in the second functional, once it is predicted to gain under 4 meV more in the first or 8 meV in the second, and that gain is counted. One that runs out of steps may have up to 50 meV left. The size correction (after Kumagai and Oba) uses a static permittivity of 11.0 to 11.5 by axis, from our DFT code's perturbation theory with r²SCAN. That functional gives this crystal a direct gap of only 0.36 eV, so the permittivity is a rough one, from a coarse k-mesh that avoids the points of high symmetry.", "Only the nearest neighbours are listed, so longer bonds may be left out.", "The remaining notes are on the crystal's structure and ground state.", "r²SCAN puts Cu's and Ag's filled d levels too high, so such a compound's gap is typically 0.6 to 1.1 eV too narrow, and can close."], "caution": "Some of these results are doubtful; see the notes after them.", "values": {"host_band_gap_eV": 1.19, "further_charges_may_be_stable": true}, "structure": {"cell": {"a": 5.522, "c": 11.131}, "sites": [["Cu", "4a", 0, 0, 0], ["In", "4b", 0, 0, 0.5], ["S", "8d", 0.2217, 0.25, 0.125]], "relaxed_in": "r²SCAN", "starting_structure": "a measured one from the Crystallography Open Database"}, "ground_state": {"method": "r²SCAN", "program": "our DFT code", "energy_above_hull_meV_per_atom": 0, "magnetic_order": "none"}, "notes_on_the_results": {"notes": ["VASP then ran HSE06 on three of the defect's structures and on the perfect cell, with the atoms held. Those are the states that were stable in r²SCAN or might become so, and the hybrid hasn't tested any other charge. The valence-band top is the perfect cell's highest level, moved by r²SCAN's step from its k-point to the true top, and the gap of 1.2 eV is HSE06's by our DFT code.", "As the Fermi level rises through the gap, the defect's charge goes from +1 to 0. (+1/0) isn't settled: at a charge of 0, not every starting structure settled in the search for a distortion that traps its electron. Whatever that state's energy, the charges +1 and −1 cross 1.19 eV above the valence-band top and 0.00 eV below the conduction-band bottom, so the donor level is at least that deep. It isn't known whether the defect can turn negative.", "Counting from the valence-band top, the study from r²SCAN's energies, in the same gap, has (+1/−1) unsettled at 1.10 eV.", "At a charge of +1, it has 2 In at 2.16 Å, where S had 2 Cu at 2.31 Å and 2 In at 2.49 Å (of which 2 Cu are now 3.35 to 3.40 Å away), and lies 0.8 Å off the site.", "These further numbers aren't settled. By HSE06's own states, at +1, 0 and −1, (+1/0) lies 0.39 eV inside the conduction band."]}, "run_times": {"this_property": ["Our DFT code, r²SCAN single point (8 atoms, 75 k-points): 6 s on 4 vCPUs (AMD EPYC).", "Our DFT code, HSE06 single point (8 atoms, 5×5×5 k-mesh): 32 s on 16 vCPUs (AMD EPYC).", "Our DFT code, r²SCAN single point with band energies (8 atoms, 147 k-points, bands at 4 k-points): 9 s on 4 vCPUs (AMD EPYC).", "Our DFT code, r²SCAN DFPT permittivity and Born charges with their ground state (8 atoms, 75 k-points): 8.7 min on 4 vCPUs (AMD EPYC).", "Our DFT code, r²SCAN DFPT Γ-point phonons with their ground state (8 atoms, 75 k-points): 4.8 min on 16 vCPUs (AMD EPYC).", "pydefect, finite-size charge corrections, 21 runs: 2 to 3 s each on 4 vCPUs, summing to 43 s.", "Its runs, timed or not, include those on the perfect crystal, and the semilocal search for the defect's structures."]}}